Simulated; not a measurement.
{"formula": "Mg2Zn3SeS4", "space_group": "I-4m2", "property": "band gap under pressure", "method": {"name": "r²SCAN, from cells of slightly less and more volume with the shape and atoms relaxed, at 0 K", "program": "dft", "known_error": "In our tests of r²SCAN on nine mostly stiff crystals without moments, the gap's dE/d ln V was on average 1.0 eV from the measured one and its dE/dP 7 meV per GPa, though a soft crystal's error per GPa can be many times that."}, "notes": ["The remaining notes are on the crystal's structure and ground state.", "The gap in r²SCAN is typically 20 to 30% too narrow, by our tests."], "values": {"gap_slope_with_pressure_meV_per_GPa": 65.0, "gap_slope_with_log_volume_eV": -4.39, "least_direct_gap_slope_with_log_volume_eV": -4.39, "hydrostatic_bulk_modulus_GPa": 67.6}, "structure": {"cell": {"a": 3.917, "c": 27.898}, "sites": [["Mg", "4e", 0, 0, 0.1925], ["Zn", "2a", 0, 0, 0], ["Zn", "4e", 0, 0, 0.4066], ["Se", "2c", 0, 0.5, 0.25], ["S", "4f", 0, 0.5, 0.0467], ["S", "4f", 0, 0.5, 0.6403]], "relaxed_in": "r²SCAN", "starting_structure": "a calculated one, made by putting other elements into a structure from the Materials Project or the Crystallography Open Database and relaxing it with the learned potential PET-OMat"}, "ground_state": {"method": "r²SCAN", "program": "dft", "energy_above_hull_meV_per_atom": 41, "band_gap_eV": 2.96, "magnetic_order": "none"}, "notes_on_the_results": {"notes": ["With 2% less and more volume (steps of 0.02 in ln V), and the shape and atoms relaxed, the pressure changes by +1.41 and −1.29 GPa, which is a bulk modulus of 67.6 GPa. Each 1% of volume changes a by 0.35% and c by 0.31%.", "The r²SCAN gap changes by +88 meV when squeezed and by −88 meV when stretched, so dE/d ln V is −4.39 eV and dE/dP is 65.0 meV per GPa.", "The gap stays direct, so the least direct gap has nearly the same slope."]}, "run_times": {"this_property": ["r²SCAN relaxation in a fixed cell, 5 runs (10 atoms, 200 k-points): from 6 s (1 step) to 12 s (3 steps) on 16 vCPUs (AMD EPYC), summing to 42 s.", "r²SCAN single point with band energies, 3 runs (10 atoms, 49 k-points): from 10 s (bands at 29 k-points) to 12 s (bands at 34 k-points) on 4 vCPUs (AMD EPYC), summing to 34 s.", "Together these used 13 vCPU-minutes."]}}